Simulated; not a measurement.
{"capacitor": "A film of polar (Pca2₁) Hf₀.₅Zr₀.₅O₂ (001), 8 cation planes thick, at the polar bulk's lattice, between N-ended ZrN(111) electrodes", "model": "It's a periodic stack at 0 K, which starts as one domain with abrupt, coherent interfaces, though the search may move their outermost anions. One slab of the electrode joins the film's top to the next image's bottom, which shorts the capacitor. The cell's area is 79.2 Å², each plane has 6 of the film's cations, and the electrodes are strained onto it. The alloy is one ordered arrangement, with the same composition in every layer, so its gap can differ from a random alloy's. Unless a change is named, the film starts stoichiometric, with each face ending in half of a plane of O, one for each outermost cation. Polarisation is counted from the cubic fluorite's, with every O kept between its two planes of cations.", "method": "Plane-wave PAW DFT in VASP 6.6.1 at 520 eV, with 2 irreducible k-points, Gaussian smearing of 0.15 eV and no spin. For each face the learned potential PET-MAD proposed structures, from a basin-hopping search of the registry and the outermost atoms' places, at one orientation of the electrode. Where it found several low ones, they were ranked by three DFT steps each, in a film of 6 cation planes whose middle was held as in the bulk. The whole stack's atoms and its third cell vector were then relaxed in r²SCAN+rVV10, with PET-MAD proposing the steps. Every other method is a single point on that structure. A barrier is the distance from the Fermi level to the film's band edge, extrapolated to its outermost cations along the straight line of the electrostatic potential at its middle's atoms, whose slope is the field. In a polar (001) fluorite that line is fitted with a tail from each face, which falls to 31% a plane, so its field is the one that the middle would have without the faces' distortions. r²SCAN+rVV10's edges are those of a crystal that repeats the film's middle, on a Γ-centred mesh and without spin–orbit coupling. Each other method's edges are those, moved by its difference from r²SCAN+rVV10 in the bulk. r²SCAN+rVV10, PBEsol, LDA and RPBE, whose gaps are too small, are each self-consistent in the whole stack, as is TASK, whose gap is wider. The values with HSE06's edges keep r²SCAN+rVV10's potential and Fermi level in the stack. The polarisation is the Berry phase of the crystal that repeats the middle, and the displacement field adds the electrons' response to the film's field, by PBEsol's optical permittivity. A layer's offset is null where it lacks a fifth or more of the bulk's anions. A contact is a pair within 1.2 times the sum of its covalent radii, and isn't a bond where anions lie between two metals.", "known_errors": "These ideal interfaces miss our marks against measured ones, which are rough, oxidised and full of defects. Our 52 barriers with HSE06's edges are a mean of 0.6 eV (28%) off, counting three that we couldn't calculate as wholly wrong, and their changes between electrodes 0.47 eV (94%), with 71% of signs right. In GaN the Fermi level always came out too near the valence band, by up to 1.2 eV. In our own tests, HSE06 in the whole stack differed from its edges alone by a mean of 0.15 eV, and by up to 0.7 (25%). An electrode twice as thick moved two stacks' barriers by up to 0.07 eV (3%), and Quantum ESPRESSO matched VASP's PBEsol barriers to a mean of 0.01 eV (under 1%). The barriers' changes on switching also miss our mark. Eight are a mean of 0.7 eV (130%) from measured ones, which is worse than guessing no change. SrRuO₃'s screening length on BaTiO₃ is 2.1 and 3.4 times two measured ones. An electrode twice as thick moved two stacks' changes by 0.05 eV (14 and 10%). Faces of nearly the same energy can have very different barriers, and the search can miss a lower one. Between HfO₂, Hf₀.₅Zr₀.₅O₂ and ZrO₂ on one electrode, beyond the usual shift between those films, 30% of the barriers differed by over 0.25 eV (14% of their mean), and the worst by 2.5 eV, which can reverse the change on switching. So such a difference may come from the face that was found, and not from the film or electrode.", "numerical_checks": "The relaxation took 6 DFT points, and left a largest force of 0.026 eV/Å. With the faces' tails fitted, r²SCAN+rVV10's voltage across the film, as the top's barrier less the bottom's, is 0.49 V, where a plain line gives 0.47. A single point with spin ended with no moment over 0.05 µB. A finer k-mesh moves PBEsol's barriers by up to 0.012 eV (0.3% of its gap), and the voltage across the film from 0.465 to 0.479 V (by 3%).", "doubts": ["The electrode is strained by up to 6.7%."], "the_film's_bulk": {"lattice": "stress-free", "atoms_in_its_cell": 12, "that_cell's_r²SCAN+rVV10_edges_A": [5.245, 5.035, 5.057], "angles_deg": [90.0, 90.0, 90.0], "gaps_eV": {"r²SCAN+rVV10": 4.59, "PBEsol": 4.03, "LDA": 3.97, "RPBE": 4.14, "TASK": 5.33, "HSE06": 5.75}, "the_polar_phase's_r²SCAN+rVV10_polarisation_across_the_film_uC_per_cm2": 54.7, "its_PBEsol_optical_permittivity": 5.22}, "the_electrodes": {"crystal": "rock-salt ZrN", "face": "N-ended ZrN(111)", "r²SCAN+rVV10_bulk_a_b_c_A": [4.577, 4.577, 4.577], "principal_strains_to_fit_the_film_percent": [-6.4, -6.7], "atomic_planes": 11, "atoms_in_its_first_plane": {"N": 10}}, "on_switching": {"about": "The downward state is the upward one inverted. Each polarity has its own lowest interfaces, so these include any change in their bonding or registry, which a real electrode may not follow. The effective screening length is ε₀ times the barrier's change over the displacement field's, and is negative where that bonding outweighs the imperfect screening.", "either_electrode": {"electron_barrier_with_the_polarisation_pointing_away_less_towards_it_eV": {"r²SCAN+rVV10": -0.49, "PBEsol": -0.47, "LDA": -0.48, "RPBE": -0.5, "TASK": -0.51, "the_methods_agree_in_sign": "yes", "PBEsol_on_a_finer_k-mesh": -0.48}, "r²SCAN+rVV10_effective_screening_length_A": -0.036}}, "polarised_upwards": {"outcome": "It stays polar, with 109% of the bulk's polarisation across its middle.", "between_the_outermost_cation_planes_A": 17.72, "barriers_at_the_bottom_and_top_eV": {"HSE06's edges on r²SCAN+rVV10's line-up": {"for_electrons": [1.1, 1.59], "for_holes": [4.7, 4.21]}, "r²SCAN+rVV10": {"for_electrons": [0.68, 1.17], "for_holes": [3.96, 3.47]}, "PBEsol": {"for_electrons": [0.6, 1.07], "for_holes": [3.47, 3.0]}, "LDA": {"for_electrons": [0.55, 1.04], "for_holes": [3.46, 2.98]}, "RPBE": {"for_electrons": [0.6, 1.1], "for_holes": [3.58, 3.08]}, "TASK": {"for_electrons": [0.86, 1.37], "for_holes": [4.5, 4.0]}, "PBEsol_on_a_finer_k-mesh": {"for_electrons": [0.59, 1.07], "for_holes": [3.48, 3.0]}}, "upward_field_in_the_film_MV_per_cm": {"r²SCAN+rVV10": 2.8, "PBEsol": 2.6, "LDA": 2.7, "RPBE": 2.8, "TASK": 2.9}, "r²SCAN+rVV10_in_the_middle": {"upward_polarisation_of_its_structure_at_no_field_uC_per_cm2": 59.5, "upward_displacement_field_uC_per_cm2": 60.8, "strain_across_the_film_percent": -0.4}, "r²SCAN+rVV10_cation_planes_from_the_bottom": {"height_A": [0.0, 2.54, 5.14, 7.67, 10.2, 12.7, 15.26, 17.72], "cations'_offset_above_their_layer's_anions_A": [null, 0.35, 0.35, 0.31, 0.32, 0.31, 0.33, null], "that_offset_in_the_bulk_A": [0.29, 0.29, 0.29, 0.29, 0.29, 0.29, 0.29, 0.29], "states_at_the_Fermi_level_per_eV_and_cation": [0.00032, 2.8e-05, 2.6e-06, 1.1e-06, 7.3e-06, 7.9e-05, 0.00081, 0.013], "nearest_phase_of_each_pair_of_neighbouring_layers": ["polar upwards, but distorted", "polar upwards", "polar upwards", "polar upwards", "polar upwards", "polar upwards", "polar upwards, but distorted"], "cations'_mean_Bader_charge_e": [2.62, 2.67, 2.66, 2.67, 2.67, 2.66, 2.64, 2.54]}, "r²SCAN+rVV10_interfaces": {"bottom": {"outermost_cations_to_the_electrode's_first_plane_A": 3.67, "that_plane's_buckling_A": 2.16, "outermost_non-metals'_heights_beyond_those_cations_A": {"O": [1.06, 1.15, 1.25, 1.27, 1.32, 1.34]}, "contacts_from_the_film_to_the_electrode": [{"pair": "Zr–N", "per_nm2": 1.3, "shortest_and_mean_A": [2.0, 2.0]}, {"pair": "O–Zr", "per_nm2": 15.1, "shortest_and_mean_A": [2.08, 2.37]}, {"pair": "Zr–Zr", "per_nm2": 11.4, "shortest_and_mean_A": [3.29, 3.68]}, {"pair": "Hf–Zr", "per_nm2": 11.4, "shortest_and_mean_A": [3.59, 3.84]}], "the_film_is_reconstructed_here": "Its atoms under the outermost cations lie up to 1.9 Å from the bulk's sites.", "Bader_charge_of_the_electrode's_nearer_half_e_per_nm2": 3.28, "outermost_non-metals'_mean_Bader_charges_e": {"O": -1.36}, "search": "PET-MAD relaxed 192 structures, and DFT tried 4. In J/m² over the chosen one they had 0.00, 0.20, 0.21, 0.29 in r²SCAN+rVV10, roughly, and 0.00, 0.26, 0.26, 0.31 on PET-MAD."}, "top": {"outermost_cations_to_the_electrode's_first_plane_A": 2.45, "that_plane's_buckling_A": 1.73, "outermost_non-metals'_heights_beyond_those_cations_A": {"O": [0.16, 0.26, 0.33, 0.39, 0.54, 0.54]}, "contacts_from_the_film_to_the_electrode": [{"pair": "O–Zr", "per_nm2": 5.0, "shortest_and_mean_A": [2.01, 2.16]}, {"pair": "Zr–N", "per_nm2": 3.8, "shortest_and_mean_A": [2.07, 2.12]}, {"pair": "Hf–N", "per_nm2": 3.8, "shortest_and_mean_A": [2.08, 2.11]}, {"pair": "Hf–Zr", "per_nm2": 15.1, "shortest_and_mean_A": [3.0, 3.67]}, {"pair": "Zr–Zr", "per_nm2": 15.1, "shortest_and_mean_A": [3.05, 3.67]}], "the_film_is_reconstructed_here": "Its atoms under the outermost cations lie up to 0.7 Å from the bulk's sites.", "Bader_charge_of_the_electrode's_nearer_half_e_per_nm2": -1.77, "outermost_non-metals'_mean_Bader_charges_e": {"O": -1.29}, "search": "PET-MAD relaxed 192 structures, and DFT tried 3. In J/m² over the chosen one they had 0.10, 0.00, 0.25 in r²SCAN+rVV10, roughly, and -0.18, 0.00, 0.45 on PET-MAD."}}, "r²SCAN+rVV10_structure": {"formula": "O96Hf24Zr74N60", "cell_A": [[5.245, 0.0, 0.0], [0.005, 15.105, 0.0], [-0.146, 2.455, 37.671]], "only_these_atoms_are_printed": "those from 0.7 Å inside the outermost cations' planes to 3.7 Å outside", "atoms_x_y_z_A": "N 3.12 13.08 -3.59; N 3.67 1.42 -3.59; Zr 1.66 8.76 -3.01; Zr 2.20 15.02 -2.97; Zr 5.12 2.97 -2.95; Zr 4.92 12.60 -2.84; Zr 2.51 5.07 -2.48; N 2.59 7.07 -1.92; O 1.27 1.17 -1.34; O 3.73 14.41 -1.32; O 1.07 13.57 -1.27; O 1.02 3.98 -1.25; O 3.67 3.71 -1.15; O 1.12 9.23 -1.06; O 4.11 11.52 -0.83; Zr 2.72 12.95 -0.25; Hf 0.03 15.08 -0.11; Zr 2.26 2.49 -0.03; Zr 2.32 7.58 -0.01; Hf 4.99 4.78 0.18; Hf 5.24 10.23 0.23; O 0.61 6.58 0.70; Hf 5.02 2.08 17.31; Zr 2.40 5.55 17.31; Hf 5.09 12.36 17.68; Zr 2.17 10.31 17.74; O 0.33 6.30 17.88; O 1.95 12.31 17.99; O 2.94 7.28 18.06; Hf 4.76 8.11 18.08; O 1.37 1.20 18.11; Zr 2.38 14.52 18.23; O 0.08 10.33 18.26; O 3.79 0.83 18.27; Zr 2.67 2.55 19.12; N 2.28 4.62 19.23; Zr 0.16 4.83 19.25; N 4.82 2.92 19.28; N 4.68 12.41 19.76; N 2.22 10.35 19.89; N 4.70 8.59 20.10; N 2.10 13.97 20.21; Zr 0.22 10.50 20.53; N 2.07 7.03 20.64; N 4.72 0.50 20.70; N 2.12 2.21 20.92; N 4.74 5.34 20.97; Zr 2.89 12.14 21.22; Zr 0.26 13.84 21.27; Zr 2.87 8.78 21.32; Zr 2.72 5.25 21.40; Zr 0.07 2.27 21.41"}}, "notes_on_the_results": {"doubts": ["In this stack, the bottom electrode's planes 1 and 2, counted from the film, rearranged, with atoms up to 1.2 Å (rms) from its crystal's sites.", "In this stack, the top electrode's planes 1 and 2, counted from the film, rearranged, with atoms up to 1.0 Å (rms) from its crystal's sites."]}, "run_times": ["r²SCAN+rVV10 relaxation of the film's bulk crystal in VASP (12 atoms): 974 s on 32 vCPUs (AMD EPYC).", "r²SCAN+rVV10, PBEsol, LDA, RPBE, TASK band edges of the film's bulk crystal in VASP (12 atoms): 110 s on 32 vCPUs (AMD EPYC).", "HSE06 band edges of the film's bulk crystal in VASP (12 atoms): 2,856 s on 32 vCPUs (AMD EPYC).", "r²SCAN+rVV10 Berry phases and PBEsol optical permittivity of the film's bulk crystal in VASP (12 atoms): 1,084 s on 32 vCPUs (AMD EPYC).", "r²SCAN+rVV10 relaxation of an electrode's bulk crystal in VASP (8 atoms): 993 s on 16 vCPUs (AMD EPYC).", "search for an interface's structure with the learned potential PET-MAD, 2 runs (182 atoms): 1,475 to 1,498 s each on 32 vCPUs (AMD EPYC).", "first relaxation of a capacitor with the learned potential PET-MAD, 7 runs (218 to 254 atoms): 22 to 36 s each on 8 vCPUs (AMD EPYC, Intel Xeon).", "r²SCAN+rVV10 relaxation of a capacitor in VASP, with steps from PET-MAD, 7 runs (218 to 254 atoms): 3,717 to 10,719 s each on 32 vCPUs (AMD EPYC, Intel Xeon).", "r²SCAN+rVV10 single point of a capacitor in VASP, with Bader charges by critic2 (254 atoms): 3,128 s on 32 vCPUs (Intel Xeon).", "PBEsol, LDA, RPBE single points of a capacitor in VASP (254 atoms): 3,414 s on 32 vCPUs (AMD EPYC).", "PBEsol single point of a capacitor in VASP (254 atoms): 4,636 s on 32 vCPUs (AMD EPYC).", "r²SCAN+rVV10 single point of a capacitor with spin in VASP (254 atoms): 5,303 s on 32 vCPUs (AMD EPYC).", "TASK single point of a capacitor in VASP (254 atoms): 2,670 s on 32 vCPUs (AMD EPYC).", "r²SCAN+rVV10 band edges and Berry phase of a crystal that repeats the film's middle in VASP (12 atoms): 86 s on 32 vCPUs (AMD EPYC)."]}